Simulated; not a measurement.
{"step": "Mo((CH3)3CNH)(NH)* → Mo((CH3)3CNH2)N*", "face": "β-Mo₂N(001)", "about": "Part of a network of reactions for the thermal atomic layer deposition of Mo2N on itself. The slab was cut from the crystal at rev-vdW-DF2's lattice (a = 4.244, c = 7.987 Å), and is 10.3 Å thick, with its lowest 67% of atoms held and Mo and N outermost. In rev-vdW-DF2 it had the lowest surface energy of 12 endings with the film's own formula, of 8 low-index faces that aren't polar, each in its smallest cell. In rev-vdW-DF2's tests of this slab with Cl, CO and an adatom, a finer k-mesh than the energies' moved an energy of adsorption by up to 0.03 eV (1.3%), a wider cell (where the site was the same) by 0.01 eV (0.4%), and more held layers by 0.01 eV (0.6%), where the percentages are of those energies' mean size. In rev-vdW-DF2 3.5% of the bulk crystal's phonon modes are imaginary, down to 125i cm⁻¹, so it may distort, though this slab didn't. By that functional's static energies this ending would take up more N wherever the film is stable, so a lone fragment here binds to a face that would probably be partly covered. Vibrations are taken on a rigid slab, so by the reduced mass the stretch of a bond to one of its N, other than H's, can be a quarter or more too low. The film is taken to be this form of the crystal, though it may grow in another, or be amorphous.", "method": "Plane-wave PAW DFT in our DFT code. rev-vdW-DF2 made the structures and vibrations, from starts that learned potentials proposed, and r²SCAN+rVV10, optB88-vdW and RPBE are single points on those structures. optB88-vdW is close kin to rev-vdW-DF2, so their agreement shows little, and RPBE has no dispersion, so it binds large fragments too weakly. A star marks what is adsorbed. Each fragment is alone in its cell on a clean face, where a film that grows is crowded and rough. Energies are electronic, with no zero-point energy unless they say so. The slab is Mo72N36, with its lowest 72 atoms held, in a cell of 1.08 nm² by 30 Å, with a dipole correction. Its k-mesh is 2×2 shifted for structures and 3×3 shifted for energies, which are extrapolated from a Gaussian smearing of 0.2 eV. Each energy had a search for lower electronic states. rev-vdW-DF2's also tested for a magnet, and the other methods have spin only where it found one. Wavenumbers are with the slab held still, so by the reduced mass the stretch of a bond to one of its atoms is too low, by up to about half where that atom is much the lighter. Reactants and products are each at their lowest found, and apart, from runs that aren't among those timed here. Atoms count as bonded within 1.22 times the sum of their covalent radii plus 0.1 Å, and hollows of different stacking aren't told apart.", "search": "The learned potential PET-MAD began 18 scans and 40 guesses with the bonds half made, and refined the lowest, which it also tried at 24 other places. Another learned potential climbed from 32 copies of the lowest tops. DFT tried 4 of the lowest paths, and a lower one may exist. Moves between sites and conformers are taken to be faster than the step. One calculator jumped between all these structures, which is the likely cause of any warning on its trajectory's energy.", "known_errors": ["Against 15 barriers of small molecules on Ru, Rh, Ir and NiAl, derived from measurements (three are those of functionals that match molecular beams, one of them RPBE), the mean absolute error was 0.41 eV (46% of the mean size) in rev-vdW-DF2, 0.50 (55%) in r²SCAN+rVV10, 0.35 (39%) in optB88-vdW and 0.16 (18%) in RPBE. On average rev-vdW-DF2 put the 7 from the gas 0.56 eV (77%) too low, the 5 splittings on the surface 0.29 eV (31%) too low and the 3 recombinations 0.28 eV (22%) too high. In rev-vdW-DF2, 29 differences between them of over 0.2 eV (0.87 on average) were 58% off, and 86% had the right sign. So rev-vdW-DF2 missed our pass mark (0.2 eV and 25%, with differences under 50% off and 85% right in sign). RPBE met it. Trends between faces are barely tested. No measured case had a halogen, a precursor or a large ligand, or was on Mo or a silicide.", "In all 26 whole reactions that were checked against tabulated enthalpies (of metal halides, carbonyls and RuO₄), all four methods put the way from the gaseous precursor to the film too far uphill, by a mean 1.6 to 1.9 eV a molecule (47% to 57% of the mean size). Their spread doesn't show this error, and how it's shared among the steps is unknown.", "A random 162 steps were searched again on PET-MAD alone, about three times as hard and from another seed. In rev-vdW-DF2 its top was over 0.1 eV lower (about 14% of a typical barrier) in 24, and that much higher in 11. Only 10 of the lower ones were converged saddles that lead to the products, and those were at most 0.5 eV lower.", "As a test of the program alone, VASP made r²SCAN+rVV10 single points on the same structures for 1099 steps of smaller fragments without spin. Its barriers differed from our DFT code's by a mean 0.004 eV (0.6% of their mean size), and by at most 0.03."], "outcome": "The top is a saddle that was converged on DFT's forces, with a negative curvature along its mode. DFT relaxations from its two sides gave the structures before and after it. Those could stop at 0.05 eV/Å, so either may be a shelf and no true minimum.", "top_above_the_reactants_eV": {"rev-vdW-DF2": 2.33, "r²SCAN+rVV10": 2.51, "optB88-vdW": 2.37, "RPBE": 1.69, "range": "0.82 eV, 37% of their mean size (0.18 eV without RPBE)"}, "reaction_energy_eV": {"rev-vdW-DF2": 0.77, "r²SCAN+rVV10": 0.83, "optB88-vdW": 0.78, "RPBE": 0.29, "range": "0.54 eV, 81% of their mean size (0.06 eV without RPBE)", "signs": "agree"}, "rates": {"about": "By transition-state theory, at kT/h over the highest in free energy of the top and the two sides, with no tunnelling, diffusion or count of equivalent paths. Where two fragments meet, a constant is per site, and is to be multiplied by both coverages. The adsorbate's atoms vibrate harmonically on a rigid slab, with imaginary modes and those under 50 cm⁻¹ raised to that, which understates the entropy of what is loosely bound.", "°C": [200, 300, 400], "forward": {"rev-vdW-DF2_zero_point_change_to_the_top_eV": -0.11, "rev-vdW-DF2_prefactor_over_the_top_at_300_°C_per_s": "4.5e+13", "log10_rate_constant_per_s": {"rev-vdW-DF2": [-10.0, -5.8, -2.9], "r²SCAN+rVV10": [-12.0, -7.5, -4.3], "optB88-vdW": [-10.4, -6.2, -3.2], "RPBE": [-3.3, -0.3, 1.9], "range": [8.7, 7.2, 6.2], "range_without_RPBE": [2.0, 1.7, 1.4]}}, "backward": {"rev-vdW-DF2_zero_point_change_to_the_top_eV": -0.2, "rev-vdW-DF2_prefactor_over_the_top_at_300_°C_per_s": "1.4e+13", "log10_rate_constant_per_s": {"rev-vdW-DF2": [-1.4, 1.2, 3.0], "r²SCAN+rVV10": [-2.7, 0.1, 2.1], "optB88-vdW": [-1.7, 1.0, 2.8], "RPBE": [0.3, 2.6, 4.2], "range": [3.0, 2.5, 2.1], "range_without_RPBE": [1.3, 1.1, 0.9]}}}, "in_rev-vdW-DF2": {"apart": {"Mo((CH3)3CNH)(NH)*": "Mo to 4 Mo; N to 1 Mo (×2)", "Mo((CH3)3CNH2)N*": "Mo to 4 Mo and 1 N; N to 2 Mo"}, "along_the_path": {"before": {"eV_against_the_top_on_the_structures_mesh": -2.3, "parting_N17–H18_Å": 1.02, "forming_N15–H18_Å": 4.7, "bonded": "Mo to 4 Mo; N to 1 Mo (×2)"}, "top": {"eV_against_the_top_on_the_structures_mesh": 0.0, "parting_N17–H18_Å": 1.25, "forming_N15–H18_Å": 1.43, "bonded": "Mo to 4 Mo; N to 1 Mo"}, "after": {"eV_against_the_top_on_the_structures_mesh": -1.27, "parting_N17–H18_Å": 3.53, "forming_N15–H18_Å": 1.03, "bonded": "Mo to 4 Mo; N to 1 Mo"}}, "at_the_top": {"bonds_to_the_slab_Å": {"Mo1–Mo(s)": [2.64, 2.65, 2.69, 2.73], "N17–Mo(s)": [1.94]}, "own_bonds_Å": {"C2–C6": 1.53, "C6–C7": 1.53, "C6–C11": 1.54, "Mo1–N15": 2.13, "C6–N15": 1.48, "Mo1–N17": 1.9, "Mo1–H18": 2.05, "N17–H18": 1.25}, "bader_charge_e": -0.39, "bader_charges_e": {"Mo1": 0.73, "C2": 0.02, "C6": 0.36, "C7": 0.01, "C11": 0.02, "N15": -1.14, "N17": -1.1}, "work_function_eV": {"clean": 4.15, "with_it": 3.83}, "d_band_centre_of_the_bonded_atoms_when_clean_eV": -0.3, "largest_move_of_a_slab_atom_Å": 0.15, "wavenumbers_cm-1": "1463i 31 41 43 81 95 135 170 186 228 254 259 282 284 340 368 430 440 520 557 615 654 756 891 899 926 930 993 1013 1082 1172 1190 1209 1303 1344 1346 1375 1420 1424 1427 1445 1450 1457 1571 2907 2920 2932 2977 2988 2996 3002 3009 3015 3359", "structure_Å": "Mo1 0.00 0.00 1.46; C2 -0.37 0.88 5.87; H3 -0.02 -0.08 6.28; H4 0.48 1.58 5.86; H5 -1.13 1.28 6.56; C6 -0.95 0.71 4.46; C7 -1.40 2.07 3.92; H8 -2.18 2.50 4.57; H9 -1.83 1.97 2.91; H10 -0.56 2.77 3.87; C11 -2.14 -0.26 4.50; H12 -2.94 0.11 5.16; H13 -1.82 -1.25 4.87; H14 -2.55 -0.39 3.49; N15 0.11 0.18 3.58; H16 0.62 -0.59 4.04; N17 1.34 1.32 1.73; H18 1.01 1.05 2.90; Mo(s) -1.47 -1.46 -0.26; Mo(s) 1.55 1.53 -0.19; Mo(s) -1.41 1.46 -0.22; Mo(s) 1.46 -1.43 -0.22"}}, "run_times": ["a search for a fragment's poses with the learned potential PET-MAD (126 atoms): 1,979 s on 16 vCPUs (Intel Xeon).", "a search for a step's saddles with the learned potential PET-MAD (126 atoms): 2,127 s on 16 vCPUs (AMD EPYC).", "rev-vdW-DF2 search for a saddle and its ends in our DFT code, with the learned potential PET-MAD choosing the steps, 2 runs (126 atoms): 1,912 to 4,023 s each on 16 vCPUs (AMD EPYC, Intel Xeon).", "rev-vdW-DF2 relaxation of a slab in our DFT code (108 atoms): 56 s on 16 vCPUs (AMD EPYC).", "rev-vdW-DF2 single point on a slab in our DFT code, with a search for lower electronic states, 3 runs (108 to 126 atoms): 44 to 733 s each on 16 vCPUs (AMD EPYC, Intel Xeon).", "r²SCAN+rVV10 single point on a slab in our DFT code, with a search for lower electronic states, 2 runs (108 to 126 atoms): 206 to 1,228 s each on 16 vCPUs (AMD EPYC, Intel Xeon).", "optB88-vdW single point on a slab in our DFT code, with a search for lower electronic states, 2 runs (108 to 126 atoms): 82 to 107 s each on 16 vCPUs (Intel Xeon).", "RPBE single point on a slab in our DFT code, with a search for lower electronic states, 2 runs (108 to 126 atoms): 61 to 259 s each on 16 vCPUs (AMD EPYC, Intel Xeon).", "searches for saddles and their ends with a learned potential, and not DFT (126 atoms): 36 s on one shared H100.", "rev-vdW-DF2 force constants of an adsorbate by finite differences in our DFT code, 3 runs (126 atoms): 1,383 to 1,875 s each on 16 vCPUs (AMD EPYC, Intel Xeon)."]}